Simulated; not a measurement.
{"material": "amorphous B₆₆Ba₁₇Si₁₇ oxide", "family": "silicate glasses and oxynitrides", "design": {"base": "B", "second": "Ba", "second_percent": 17, "third": "Si", "third_percent": 17, "fourth": null, "fourth_percent": 0, "nitrogen": 0}, "nominal_atomic_percent": {"B": 26.4, "Ba": 6.8, "O": 60.0, "Si": 6.8}, "method": "One cell of this glass, which learned potentials quenched from the melt and DFT then relaxed. One cell's values scatter about the glass's. Springs kept the hot anions from pairing. So fast a quench leaves more disorder than a real glass has, and the composition may really crystallise or unmix. VASP then calculated the cells in r²SCAN+rVV10 at one k-point, without spin. A cell counts as relaxed if no force is over 0.15 eV/Å. A learned potential proposes how the ions follow a strain or a field, and directions in which it slides are pinned. That can leave one cell's modulus a fifth too high. The moduli are Voigt's averages, an upper bound. Neighbours are counted within 1.32 times the cation's usual distance to its three nearest anions, and their means are over the cations. The mean bond length averages each kind of bond's median. The formation energy is from the elements' crystals and molecules, whose runs had their own cutoff and k-meshes, with no correction. The electrons' responses are plain r²SCAN's. The spectrum is of independent electrons on a finer mesh, with the empty bands raised by HSE06's shift. Tauc's line is fitted where α is 30,000 to 200,000 per cm, and no gap is given where it ends well below the cells' lowest transitions. The index is at 633 nm, from ε∞ in a finite field, with that spectrum's dispersion.", "check_against_measurements": {"summary": "Against measurements on dense films and bulk glasses of oxides and oxynitrides, this method's mean error, and its root-mean-square error in a change, were: density 1% low and 5% (45 cases); Young's modulus 18% low and 21% (29 cases); index 1% high and 3% (34 cases); dielectric constant κ 3% low and 37% (76 cases); Tauc gap 13% low and 23% (31 cases, and 1 with no value). Over amorphous materials of all sorts, they were 1% high and 2% for 50 bond lengths, and 1% high and 13% for 53 coordination numbers. No formation energy or thermal conductivity was compared.", "properties": {"density": {"bar": "met", "least_change_taken_as_resolved": "12%"}, "Young's modulus": {"bar": "missed, with an error in a change of 21% (23% among films), against a bar of 11% and 64% for predicting no change", "least_change_taken_as_resolved": "26%"}, "refractive index": {"bar": "missed, with an error in a change of 4.1% among films, against a bar of 3.5% and 19% for predicting no change", "least_change_taken_as_resolved": "7%"}, "dielectric constant κ": {"bar": "missed, with an error in a change of 37% (45% among films), against a bar of 15% and 90% for predicting no change", "least_change_taken_as_resolved": "57%"}, "Tauc gap": {"bar": "missed, with an error in a change of 23%, against a bar of 9% and 39% for predicting no change", "least_change_taken_as_resolved": "26%"}, "mean bond length": {"bar": "missed, with an error in a change of 2.7% among films, against a bar of 2% and 22% for predicting no change", "least_change_taken_as_resolved": "4%"}, "mean coordination number": {"bar": "missed, with an error in a change of 13% (15% among films), against a bar of 10% and 69% for predicting no change", "least_change_taken_as_resolved": "17%"}}}, "atoms_in_the_cell": {"B": 26, "Ba": 6, "O": 59, "Si": 7}, "density_g_per_cm3": 2.881, "youngs_modulus_gpa": 47.303, "mean_coordination": 4.051, "mean_bond_length_angstrom": 1.896, "formation_energy_ev_per_atom": -2.739, "bulk_modulus_gpa": 39.895, "shear_modulus_gpa": 18.16, "failures": [], "structure_from_the_learned_potential": {"cubic_cell_side_angstrom": 11.054, "positions_angstrom": {"B": [[9.685, 8.077, 5.982], [0.861, 8.171, 1.374], [5.293, 7.197, 5.02], [7.422, 3.734, 10.694], [0.816, 0.145, 3.472], [0.742, 8.14, 7.109], [2.798, 8.257, 0.106], [9.744, 7.308, 2.233], [6.666, 10.931, 2.214], [9.148, 5.566, 3.943], [2.365, 2.94, 6.629], [6.955, 1.654, 9.308], [5.504, 1.007, 8.204], [10.18, 9.547, 8.635], [2.937, 3.971, 9.589], [2.306, 11.019, 9.462], [11.031, 3.02, 7.168], [10.334, 2.588, 0.017], [8.86, 0.827, 1.138], [10.03, 9.544, 1.308], [2.284, 10.233, 7.002], [5.82, 11.011, 4.737], [3.928, 0.821, 6.213], [4.057, 3.79, 3.012], [6.004, 6.966, 2.643], [8.712, 5.737, 6.364]], "Ba": [[2.157, 7.831, 4.237], [4.535, 1.602, 0.476], [5.475, 4.026, 6.37], [3.812, 7.137, 8.39], [10.984, 6.127, 9.98], [0.602, 3.787, 2.748]], "O": [[2.494, 4.336, 6.729], [10.992, 8.508, 8.276], [1.991, 8.903, 6.915], [8.258, 1.131, 9.225], [9.288, 6.926, 6.645], [9.938, 2.306, 7.532], [6.25, 10.033, 5.593], [9.004, 4.587, 2.95], [8.135, 4.413, 9.733], [6.89, 5.959, 2.84], [9.715, 10.842, 1.049], [2.596, 0.138, 10.648], [0.623, 1.388, 3.473], [9.323, 8.689, 2.08], [1.133, 2.357, 6.817], [11.008, 8.352, 5.894], [9.078, 9.255, 9.425], [10.378, 10.848, 8.283], [6.754, 2.602, 10.407], [6.366, 2.077, 7.959], [2.868, 10.886, 5.995], [10.694, 1.824, 9.965], [9.019, 6.466, 1.218], [7.283, 4.29, 0.887], [4.849, 0.824, 5.061], [2.389, 5.104, 9.613], [3.461, 2.238, 6.301], [5.893, 0.591, 9.469], [4.848, 4.161, 3.896], [7.928, 5.109, 7.278], [10.892, 3.762, 0.288], [6.476, 0.097, 3.525], [6.573, 7.431, 5.545], [8.055, 6.905, 9.261], [4.559, 0.451, 7.464], [8.716, 9.01, 5.718], [3.521, 2.865, 9.543], [9.308, 2.089, 0.859], [8.844, 5.093, 5.178], [0.186, 7.156, 1.999], [6.986, 8.81, 7.765], [2.013, 10.873, 8.229], [2.253, 8.173, 1.402], [5.948, 7.506, 1.4], [5.8, 5.483, 8.708], [1.003, 9.961, 3.436], [6.637, 8.857, 10.353], [3.266, 3.418, 2.094], [4.261, 6.856, 5.76], [5.766, 10.149, 1.49], [1.02, 5.45, 4.837], [2.093, 7.864, 10.123], [4.131, 8.685, 11.001], [5.152, 7.393, 3.628], [1.206, 6.699, 7.252], [7.548, 0.657, 1.53], [9.496, 6.83, 3.618], [10.987, 4.401, 7.142], [0.171, 9.147, 0.719]], "Si": [[8.04, 5.337, 1.843], [9.775, 1.24, 8.761], [5.621, 8.825, 0.543], [1.141, 5.29, 6.405], [7.153, 8.828, 6.14], [7.374, 5.506, 8.773], [7.687, 8.487, 9.197]]}}, "structure_relaxed_by_dft": {"cubic_cell_side_angstrom": 10.898, "positions_angstrom": {"B": [[9.548, 7.909, 5.869], [0.858, 8.038, 1.362], [5.157, 6.991, 5.034], [7.203, 3.602, 10.679], [1.491, 0.165, 2.861], [0.759, 8.011, 6.995], [2.751, 8.239, 0.054], [9.611, 7.25, 2.295], [6.656, 10.813, 2.237], [9.066, 5.452, 3.952], [2.271, 2.836, 6.474], [6.699, 1.57, 9.324], [5.313, 0.907, 8.158], [10.041, 9.412, 8.552], [2.818, 3.909, 9.445], [2.037, 10.88, 9.21], [10.764, 2.952, 6.991], [10.229, 2.658, 10.886], [8.814, 0.885, 1.152], [9.924, 9.449, 1.323], [2.245, 10.093, 6.79], [5.817, 10.8, 4.694], [3.886, 0.76, 6.05], [4.068, 4.055, 2.794], [5.857, 6.918, 2.668], [8.638, 5.567, 6.355]], "Ba": [[2.145, 7.721, 4.164], [4.058, 1.505, 0.618], [5.406, 3.905, 6.265], [3.849, 7.101, 8.287], [10.837, 6.105, 9.793], [0.699, 3.691, 2.683]], "O": [[2.439, 4.211, 6.667], [10.869, 8.412, 8.151], [2.008, 8.752, 6.784], [8.034, 1.089, 9.206], [9.175, 6.784, 6.604], [9.655, 2.251, 7.345], [6.057, 9.75, 5.538], [8.918, 4.515, 2.918], [7.971, 4.193, 9.695], [6.798, 5.968, 2.879], [9.716, 10.776, 1.09], [2.198, 0.074, 10.429], [1.891, 1.32, 2.518], [9.221, 8.647, 2.159], [0.994, 2.294, 6.513], [10.868, 8.209, 5.77], [9.006, 9.057, 9.401], [10.146, 10.713, 8.179], [6.484, 2.489, 10.441], [6.145, 2.014, 7.966], [2.844, 10.674, 5.741], [10.491, 1.908, 9.749], [8.884, 6.441, 1.248], [7.083, 4.257, 0.979], [4.869, 0.821, 4.956], [2.41, 5.1, 9.463], [3.38, 2.142, 6.182], [5.646, 0.488, 9.441], [4.834, 4.137, 3.772], [7.866, 4.932, 7.269], [10.846, 3.803, 0.262], [6.61, 0.036, 3.574], [6.422, 7.174, 5.615], [7.923, 6.721, 9.24], [4.461, 0.322, 7.322], [8.556, 8.822, 5.609], [3.237, 2.724, 9.403], [9.243, 2.164, 0.889], [8.762, 4.925, 5.163], [0.208, 7.071, 2.081], [6.92, 8.65, 7.73], [1.908, 10.826, 7.939], [2.246, 8.053, 1.36], [5.698, 7.418, 1.415], [5.684, 5.307, 8.633], [1.104, 9.92, 3.19], [6.594, 8.752, 10.315], [3.271, 3.921, 1.818], [4.114, 6.56, 5.713], [5.671, 10.08, 1.564], [0.979, 5.331, 4.757], [2.06, 7.837, 9.913], [4.047, 8.77, 10.812], [5.025, 7.341, 3.672], [1.207, 6.587, 7.171], [7.517, 0.665, 1.511], [9.352, 6.748, 3.672], [10.791, 4.333, 7.081], [0.136, 8.948, 0.645]], "Si": [[7.91, 5.3, 1.871], [9.511, 1.252, 8.633], [5.508, 8.783, 0.587], [1.124, 5.19, 6.33], [7.025, 8.607, 6.104], [7.256, 5.314, 8.737], [7.607, 8.313, 9.164]]}}, "run_times": ["melt and quench on the learned potential PET-MAD-S 1.6 (with VASP's single points, to correct its pressure), 6 runs (97 to 100 atoms): 6,690 to 7,162 s each on 4 vCPUs (AMD EPYC).", "r²SCAN+rVV10 relaxation in VASP, 6 runs (97 to 100 atoms): 262 to 1,286 s each on 16 vCPUs (AMD EPYC, Intel Xeon).", "r²SCAN response to a field in VASP, 4 runs (97 to 100 atoms): 725 to 1,635 s each on 16 vCPUs (AMD EPYC, Intel Xeon).", "r²SCAN+rVV10 force constants in VASP, 4 runs (97 to 100 atoms): 432 to 664 s each on 16 vCPUs (AMD EPYC, Intel Xeon).", "r²SCAN+rVV10 elastic constants in VASP, 6 runs (97 to 100 atoms): 688 to 1,514 s each on 16 vCPUs (AMD EPYC).", "HSE06 levels in VASP, 4 runs (97 to 100 atoms): 115 to 147 s each on 16 vCPUs (AMD EPYC, Intel Xeon).", "r²SCAN optical spectrum in VASP, 4 runs (97 to 100 atoms): 409 to 901 s each on 16 vCPUs (AMD EPYC, Intel Xeon).", "r²SCAN response to a field in VASP (again, by damped steps, as the Born charges had missed their sum rule) (97 atoms): 2,052 s on 16 vCPUs (AMD EPYC)."]}